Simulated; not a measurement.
{"series": "Competing phases: rutile TiO₂ with 1 Mg for Ti and 2 M for Ti in 16 formula units, in the lowest arrangement found, stress-free", "what_changes": "M", "about": "These values are gathered from the members' own records, and the series may have further members that aren't given here. A pair of members is compared in the methods that have both. The methods disagree on it if two put it in opposite orders, each by more than any stated margin, and it's otherwise too close to tell if one is within that margin. Signs are counted likewise. A percentage is null where the mean size is within the margin. Agreement between methods doesn't show that they're right.", "quantities": [{"quantity": "the anatase phase's energy over the rutile one's, in meV per formula unit", "methods_and_checks": ["DFT in VASP at 0 K, in small ordered cells, from structures that the learned potential PET-MAD proposed. Each functional has its own relaxations, but for HSE06, which is on the r²SCAN+rVV10 structures. Of the checks against measurements that bear on such cells, r²SCAN+rVV10 passed none and missed 1, as the members' records say. A doped cell is one arrangement in one shape of cell, either of which can decide the sign of a change. Every method here puts undoped anatase, brookite and α-PbO₂-type TiO₂ below rutile, though all three are measured to lie above it."], "members": [{"member": "Sb", "r²SCAN+rVV10": 52.2, "PBEsol": -10.4, "LDA": 21.2, "HSE06": -37.4}, {"member": "Ta", "r²SCAN+rVV10": 10.8, "PBEsol": -47.7, "LDA": -19.4, "HSE06": -79.8}], "agreement": {"margin": 1.5, "all methods": {"on_each_member's_sign": {"agree": 0, "disagree": 2}, "on_each_pair's_order": {"agree": 1, "disagree": 0}}, "PBEsol against r²SCAN+rVV10": {"on_each_member's_sign": {"agree": 0, "disagree": 2}, "on_each_pair's_order": {"agree": 1, "disagree": 0}, "mean_difference": -60.5, "mean_absolute_difference_as_percent_of_the_mean_size": 192.2, "mean_absolute_difference_in_changes_between_members_as_percent_of_their_mean_size": 9.9}, "LDA against r²SCAN+rVV10": {"on_each_member's_sign": {"agree": 1, "disagree": 1}, "on_each_pair's_order": {"agree": 1, "disagree": 0}, "mean_difference": -30.6, "mean_absolute_difference_as_percent_of_the_mean_size": 97.1, "mean_absolute_difference_in_changes_between_members_as_percent_of_their_mean_size": 1.9}, "HSE06 against r²SCAN+rVV10": {"on_each_member's_sign": {"agree": 0, "disagree": 2}, "on_each_pair's_order": {"agree": 1, "disagree": 0}, "mean_difference": -90.1, "mean_absolute_difference_as_percent_of_the_mean_size": 286.0, "mean_absolute_difference_in_changes_between_members_as_percent_of_their_mean_size": 2.4}}}, {"quantity": "the α-PbO₂-type phase's energy over the rutile one's, in meV per formula unit", "methods_and_checks": ["DFT in VASP at 0 K, in small ordered cells, from structures that the learned potential PET-MAD proposed. Each functional has its own relaxations, but for HSE06, which is on the r²SCAN+rVV10 structures. Of the checks against measurements that bear on such cells, r²SCAN+rVV10 passed none and missed 1, as the members' records say. A doped cell is one arrangement in one shape of cell, either of which can decide the sign of a change. Every method here puts undoped anatase, brookite and α-PbO₂-type TiO₂ below rutile, though all three are measured to lie above it."], "members": [{"member": "Sb", "r²SCAN+rVV10": -10.4, "PBEsol": -8.8, "LDA": -15.7, "HSE06": 6.3}, {"member": "Ta", "r²SCAN+rVV10": -23.9, "PBEsol": -19.5, "LDA": -26.5, "HSE06": -7.6}], "agreement": {"margin": 1.5, "all methods": {"on_each_member's_sign": {"agree": 1, "disagree": 1}, "on_each_pair's_order": {"agree": 1, "disagree": 0}}, "PBEsol against r²SCAN+rVV10": {"on_each_member's_sign": {"agree": 2, "disagree": 0}, "on_each_pair's_order": {"agree": 1, "disagree": 0}, "mean_difference": 3.0, "mean_absolute_difference_as_percent_of_the_mean_size": 17.5, "mean_absolute_difference_in_changes_between_members_as_percent_of_their_mean_size": 20.7}, "LDA against r²SCAN+rVV10": {"on_each_member's_sign": {"agree": 2, "disagree": 0}, "on_each_pair's_order": {"agree": 1, "disagree": 0}, "mean_difference": -3.95, "mean_absolute_difference_as_percent_of_the_mean_size": 23.0, "mean_absolute_difference_in_changes_between_members_as_percent_of_their_mean_size": 20.0}, "HSE06 against r²SCAN+rVV10": {"on_each_member's_sign": {"agree": 1, "disagree": 1}, "on_each_pair's_order": {"agree": 1, "disagree": 0}, "mean_difference": 16.5, "mean_absolute_difference_as_percent_of_the_mean_size": 96.2, "mean_absolute_difference_in_changes_between_members_as_percent_of_their_mean_size": 3.0}}}]}